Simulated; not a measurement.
{"series": "Guests making the same hops into vacancies of amorphous Ni₅₀Ta₅₀, in which only the guest changes", "guest": "Y", "host": "amorphous Ni₅₀Ta₅₀", "what": "One Y atom on a site of Ni or Ta, hopping into a vacancy of that site's element beside it. A real glass needn't diffuse by vacancies, which can close up, above all when it's warm.", "method": "Plane-wave PAW DFT in our DFT code, in neutral cells at the host's own lattice, with a Gaussian smearing of 0.1 eV and no vibrational terms. r²SCAN relaxed the atoms to about 0.025 eV/Å, and ran climbing-image elastic bands to 0.06, at the one k-point (¼, ¼, ¼) and without the program's default test that a top has only one unstable direction. Its energies are single points with a search for lower electronic states, on a shifted 2×2×2 mesh, with a smooth cutoff centred on 510 eV, and are extrapolated to no smearing. PBEsol and RPBE have the same structures, scaled to the host's volume in that functional, with no relaxation or search of their own, so a very low barrier can come out negative. They start from r²SCAN's state, or for a foreign guest from V to Ni afresh, with a moment on it.", "search": "The learned potential PET-MAD-S 1.6 tried 96 random vacancies, each with up to three of its nearest like atoms. 76 stayed open at both ends of a hop with a barrier, and each took its easiest such hop. r²SCAN ran 12 of them for the host's own atom, and these are among those that it confirmed. So they aren't a fair sample of all its sites, and probably favour that atom over a guest. A guest starts from that atom's band. The potential also relaxed three bowed paths for it, and r²SCAN ran the lowest that went another way, if that was about as low. Other neighbours' hops, and the vacancy's way back round the guest, weren't tried.", "definitions": "The substitution energy is that of exchanging a host atom for the guest, with both elements as reservoirs. It and the binding count from any lower state to which the host relaxed once its atom was put back (host_settled_by_eV). A vacancy's formation energy is against its own element too. The binding is positive where the guest makes the vacancy cheaper to form. The barrier is the path's top over its start. The activation over the host's own atom is the guest's barrier, less that atom's on the same hop and less the binding. An element's reference is its crystal, relaxed in each functional: hexagonal close-packed Y (μB an atom: 0.7 in r²SCAN, though the real metal is no magnet); face-centred cubic Ni (μB an atom: 0.7 in r²SCAN, 0.6 in PBEsol, 0.7 in RPBE); body-centred cubic Ta. A rate is (kT/h) exp(−barrier/kT), with that prefactor assumed, for a guest that is already at the start. It ignores the hop back, and so is no rate of diffusion. Neighbours lie within 0.45 Å of the sum of the two covalent radii. Charges and volumes are Bader's, and are null where the program warned of unstable basins at or beside the guest, and for Be, whose charges proved erratic. Moments are Hirshfeld's, and in a host that is otherwise no magnet a small one on the cell alone may be an artefact. atoms_near lists those within 3.6 Å of the guest, by their x, y and z from it in Å. band is at the one k-point, and gives each image's distance of the guest from its start in Å, and its energy in eV. Of the other bands, an unfinished one was usually stopped as too high, so its top is no saddle, and one to no well ends under 0.05 eV below its top. band's_warnings are the program's own codes. estimated_change_at_a_relaxed_volume_eV comes from the pressures and the bulk modulus, and isn't included in any value.", "lab_check": "This missed its check. In 14 cases in glasses of metals alone, changes between guests in the main method's mean activation over the host's own atom were set against those in measured activation energies of diffusion (Hahn et al., 1987; Dörner and Mehrer, 1991; Sharma et al., 1994; Faupel et al., 2003). They were off by a mean of 0.28 eV, or 99% of their measured size, and 3 of the 6 over 0.3 eV had the right sign. No barrier, binding, substitution energy or vacancy's energy was checked by itself.", "known_errors": "Sites differ, and one guest's barriers in one host scatter by a median 60% of their mean. A missed path leaves a barrier too high. Twice as many bowed paths from another seed moved 48 barriers by a mean of 0.000 eV (0.0% of their mean size). Going from the one k-point to the mesh moved 1309 barriers of voids and vacancies by a mean of 0.05 eV (5% of their mean size), and a 3×3×3 mesh then moved 16 voids' barriers by a mean of 0.02 eV (1% of their mean size). VASP's r²SCAN, on the same structures, differed from 23 barriers by a mean of 0.005 eV (0.5% of their mean size). The test of a top's order left 13 voids' barriers unchanged, 12 of them in metallic glasses. Three more, in trial cells of nitrides, gave no comparison, as the repeat found a lower start. No larger cell was tried.", "the_host": {"cells": "3 periodic cells with no surface, chosen from four or five for a low energy and no strong Bragg peak, though so small a cell can be partly ordered or demixed. Learned potentials quenched them from the melt (NEP89, under 1 GPa, at about 2 and 8 K/ps). The learned PET-MAD-S 1.6 annealed each briefly and kept whichever of 450 or more local disturbances, swaps of unlike atoms among them, lowered it, and r²SCAN relaxed it to about zero stress. Such a glass can still settle further, and a deposited film can be more porous, less pure or crystalline.", "atoms_in_a_cell": {"Ni": 50, "Ta": 50}, "in_r²SCAN_without_spin": {"density_g_cm3": 13.91, "one_cell's_rough_bulk_modulus_GPa": 230, "states_at_the_Fermi_level_per_eV_and_atom": 0.83, "mean_Bader_charges_e": {"Ni": -0.81, "Ta": 0.81}}}, "over_the_hops": {"on_Ni_sites": {"substitution_energy_eV": {"count": 2, "mean": {"r²SCAN": 2.6, "PBEsol": 2.41, "RPBE": 2.39}, "r²SCAN's_range": [1.77, 3.43], "r²SCAN's_standard_error": 0.83, "methods'_agreement_beyond_0.05_eV": {"on_each_member's_sign": {"agree": 2, "disagree": 0}, "on_each_pair's_order": {"agree": 1, "disagree": 0}}}, "binding_to_the_vacancy_eV": {"count": 1, "mean": {"r²SCAN": 0.07, "PBEsol": 0.05, "RPBE": 0.09}, "methods'_agreement_beyond_0.05_eV": {"on_each_member's_sign": {"agree": 0, "disagree": 0, "too_close_to_tell": 1}}}, "barrier_eV": {"count": 1, "mean": {"r²SCAN": 0.27, "PBEsol": 0.19, "RPBE": 0.22}, "methods'_agreement_beyond_0.05_eV": {"on_each_member's_sign": {"agree": 1, "disagree": 0}}}, "activation_over_the_host's_own_atom_eV": {"count": 1, "mean": {"r²SCAN": -1.92, "PBEsol": -1.99, "RPBE": -1.75}, "methods'_agreement_beyond_0.05_eV": {"on_each_member's_sign": {"agree": 1, "disagree": 0}}}}, "on_Ta_sites": {"substitution_energy_eV": {"count": 2, "mean": {"r²SCAN": 1.49, "PBEsol": 1.32, "RPBE": 1.32}, "r²SCAN's_range": [1.36, 1.63], "r²SCAN's_standard_error": 0.14, "methods'_agreement_beyond_0.05_eV": {"on_each_member's_sign": {"agree": 2, "disagree": 0}, "on_each_pair's_order": {"agree": 1, "disagree": 0}}}, "binding_to_the_vacancy_eV": null, "barrier_eV": null, "activation_over_the_host's_own_atom_eV": null}}, "hops": [{"hop": 1, "cell": 1, "between_sites_of": "Ni", "no_barrier": "From both sites the guest relaxed to within 1 Å of one place, so it makes no hop between them.", "no_binding": "The guest's places with and without the vacancy are 1.7 Å apart, so the difference between two sites might count as binding.", "doubts": ["At the start, the guest lies over 1 Å from its place in the hop of the host's own atom."], "substitution_energy_eV": {"r²SCAN": 3.43, "PBEsol": 3.16, "RPBE": 3.17}, "barrier_of_the_host's_own_atom_eV": {"r²SCAN": 0.93, "PBEsol": 0.86, "RPBE": 0.83}, "vacancy's_formation_energy_with_no_guest_eV": {"r²SCAN": 1.58, "PBEsol": 1.68, "RPBE": 1.55}, "in_r²SCAN": {"with_no_vacancy": {"distance_from_the_site_Å": 0.6, "neighbours": {"Ni": {"count": 4, "shortest_Å": 2.48, "mean_Å": 2.8}, "Ta": {"count": 10, "shortest_Å": 2.61, "mean_Å": 3.08}}, "charge_e": 1.08, "volume_Å³": 13.4, "moment_μB": 0.0}, "at_the_start": {"neighbours": {"Ni": {"count": 3, "shortest_Å": 2.97, "mean_Å": 3.24}, "Ta": {"count": 12, "shortest_Å": 2.84, "mean_Å": 3.24}}, "charge_e": 1.25, "volume_Å³": 15.2, "moment_μB": 0.0, "atoms_near": "Ta 1.18 1.05 -2.36; Ta -1.48 2.28 0.96; Ta -1.55 -0.27 2.42; Ta 0.62 -2.30 1.68; Ni -1.25 2.07 -1.74; Ta 2.19 -1.62 -1.24; Ta -2.92 -0.32 -1.18; Ta 3.09 0.97 -0.01; Ni 0.44 -3.21 -0.60; Ta -2.13 -2.63 0.35; Ta -1.05 -2.23 -2.38; Ni 0.13 1.62 3.03; Ta 1.64 2.89 1.13"}}}, {"hop": 2, "cell": 1, "between_sites_of": "Ni", "doubts": ["Some of these results are doubtful; see the notes after them."], "barrier_eV": {"r²SCAN": 0.27, "PBEsol": 0.19, "RPBE": 0.22}, "end_over_start_eV": {"r²SCAN": -0.07, "PBEsol": -0.15, "RPBE": -0.05}, "substitution_energy_eV": {"r²SCAN": 1.77, "PBEsol": 1.66, "RPBE": 1.61}, "binding_to_the_vacancy_eV": {"r²SCAN": 0.07, "PBEsol": 0.05, "RPBE": 0.09}, "activation_over_the_host's_own_atom_eV": {"r²SCAN": -1.92, "PBEsol": -1.99, "RPBE": -1.75}, "barrier_of_the_host's_own_atom_eV": {"r²SCAN": 2.12, "PBEsol": 2.13, "RPBE": 1.87}, "vacancy's_formation_energy_with_no_guest_eV": {"r²SCAN": 0.81, "PBEsol": 0.81, "RPBE": 0.8}, "log10_of_the_hop's_rate_per_s": {"100 °C": {"r²SCAN": 9.3, "PBEsol": 10.4, "RPBE": 10.0, "spread": 1.1}, "400 °C": {"r²SCAN": 11.1, "PBEsol": 11.8, "RPBE": 11.5, "spread": 0.7}}, "in_r²SCAN": {"with_no_vacancy": {"distance_from_the_site_Å": 0.9, "neighbours": {"Ni": {"count": 6, "shortest_Å": 2.52, "mean_Å": 2.72}, "Ta": {"count": 10, "shortest_Å": 2.9, "mean_Å": 3.32}}, "charge_e": 1.41, "volume_Å³": 13.4, "moment_μB": 0.0}, "at_the_start": {"neighbours": {"Ni": {"count": 5, "shortest_Å": 2.54, "mean_Å": 2.68}, "Ta": {"count": 10, "shortest_Å": 2.92, "mean_Å": 3.33}}, "charge_e": 1.4, "volume_Å³": 13.8, "moment_μB": 0.0, "atoms_near": "Ni -2.09 0.93 1.09; Ni -1.34 2.01 -1.01; Ni -1.10 0.06 -2.43; Ni 1.73 -1.64 -1.26; Ni 2.85 0.34 -0.24; Ta -0.13 1.47 2.52; Ta -0.51 -2.79 -0.78; Ta 1.66 0.95 -2.31; Ta 2.14 -1.84 1.37; Ta -0.59 -2.16 2.25; Ta 1.36 3.05 0.06; Ta -3.41 0.06 -1.01"}, "at_the_top": {"neighbours": {"Ni": {"count": 5, "shortest_Å": 2.56, "mean_Å": 2.66}, "Ta": {"count": 9, "shortest_Å": 2.91, "mean_Å": 3.29}}, "charge_e": 1.32, "volume_Å³": 13.9, "moment_μB": 0.0, "atoms_near": "Ni -1.41 2.01 -0.74; Ni 1.26 -1.91 -1.16; Ni -2.32 0.52 1.10; Ni -1.37 0.22 -2.39; Ni 2.72 0.36 -0.44; Ta 1.27 1.26 -2.29; Ta -0.48 1.70 2.34; Ta -1.43 -2.57 -0.82; Ta 1.91 -1.84 1.54; Ta -0.94 -1.91 2.31; Ta 2.31 1.57 1.89; Ta 0.94 3.32 0.10"}, "moving_most_across_the_top": "Ni, 2.6 Å from the guest", "at_the_end": {"neighbours": {"Ni": {"count": 8, "shortest_Å": 2.7, "mean_Å": 3.02}, "Ta": {"count": 9, "shortest_Å": 2.86, "mean_Å": 3.29}}, "charge_e": 1.45, "volume_Å³": 14.4, "moment_μB": 0.0}, "jump_Å": 1.09, "neighbours_left_behind": 2, "other_atoms_that_moved_over_1_Å": ["Ni 1.4", "Ni 1.2", "Ta 1.1"], "band": [[0.0, 0.0], [0.1, 0.08], [0.2, 0.2], [0.3, 0.28], [0.5, 0.22], [0.6, 0.1], [0.8, 0.0], [1.0, -0.08], [1.1, -0.13]], "moved_with_spin": false, "rise_in_the_cell's_pressure_from_start_to_top_GPa": -0.11, "estimated_change_at_a_relaxed_volume_eV": {"barrier": 0.0}}, "notes_on_the_results": {"doubts": ["At the start, a host atom lies over 1 Å from its place in the hop of the host's own atom.", "At the end, the guest lies over 1 Å from its place in the hop of the host's own atom."]}}, {"hop": 3, "cell": 2, "between_sites_of": "Ta", "no_barrier": "From both sites the guest relaxed to within 1 Å of one place, so it makes no hop between them.", "no_binding": "The guest's places with and without the vacancy are 1.5 Å apart, so the difference between two sites might count as binding.", "substitution_energy_eV": {"r²SCAN": 1.63, "PBEsol": 1.47, "RPBE": 1.46}, "barrier_of_the_host's_own_atom_eV": {"r²SCAN": 0.25, "PBEsol": 0.17, "RPBE": 0.26}, "vacancy's_formation_energy_with_no_guest_eV": {"r²SCAN": 1.51, "PBEsol": 1.63, "RPBE": 1.46}, "in_r²SCAN": {"with_no_vacancy": {"distance_from_the_site_Å": 0.2, "neighbours": {"Ni": {"count": 5, "shortest_Å": 2.61, "mean_Å": 2.85}, "Ta": {"count": 10, "shortest_Å": 2.71, "mean_Å": 3.1}}, "charge_e": 1.25, "volume_Å³": 13.3, "moment_μB": 0.0}, "at_the_start": {"neighbours": {"Ni": {"count": 8, "shortest_Å": 2.63, "mean_Å": 3.06}, "Ta": {"count": 10, "shortest_Å": 2.88, "mean_Å": 3.4}}, "charge_e": 1.5, "volume_Å³": 14.5, "moment_μB": 0.0, "atoms_near": "Ni -2.30 1.27 0.12; Ni 1.97 1.61 0.89; Ta -0.37 2.62 1.14; Ta 0.91 -2.58 -0.95; Ni -1.32 -2.38 1.04; Ta -2.04 -1.75 -1.42; Ni -1.76 0.47 -2.45; Ta 2.81 -0.87 0.93; Ni -1.06 2.59 -1.38; Ni 1.99 -0.45 -2.43; Ni -0.09 -1.17 -3.15; Ni 3.25 0.77 -1.05; Ta 1.65 2.92 -1.22"}}}, {"hop": 4, "cell": 3, "between_sites_of": "Ta", "no_barrier": "From both sites the guest relaxed to within 1 Å of one place, so it makes no hop between them.", "no_binding": "The guest's places with and without the vacancy are 2.3 Å apart, so the difference between two sites would count as binding.", "doubts": ["At the start, the guest lies over 1 Å from its place in the hop of the host's own atom."], "substitution_energy_eV": {"r²SCAN": 1.36, "PBEsol": 1.17, "RPBE": 1.19}, "barrier_of_the_host's_own_atom_eV": {"r²SCAN": 0.15, "PBEsol": 0.1, "RPBE": 0.17}, "vacancy's_formation_energy_with_no_guest_eV": {"r²SCAN": 2.99, "PBEsol": 3.06, "RPBE": 2.75}, "in_r²SCAN": {"with_no_vacancy": {"distance_from_the_site_Å": 0.1, "neighbours": {"Ni": {"count": 7, "shortest_Å": 2.57, "mean_Å": 2.88}, "Ta": {"count": 8, "shortest_Å": 2.86, "mean_Å": 3.08}}, "charge_e": 1.35, "volume_Å³": 13.2, "moment_μB": 0.0}, "at_the_start": {"neighbours": {"Ni": {"count": 9, "shortest_Å": 2.67, "mean_Å": 2.88}, "Ta": {"count": 6, "shortest_Å": 3.1, "mean_Å": 3.3}}, "charge_e": 1.63, "volume_Å³": 14.1, "moment_μB": 0.0, "atoms_near": "Ni -1.80 0.69 -1.85; Ni -0.75 1.29 2.32; Ni -1.42 2.38 0.09; Ni 1.24 2.18 1.20; Ni 0.54 -2.73 -0.57; Ni 2.19 -1.54 1.11; Ni 2.06 1.62 -1.27; Ni 0.73 -0.04 -3.01; Ta -0.02 -2.29 2.09; Ta -1.38 -1.72 -2.20; Ni -1.81 -2.62 0.17; Ta 1.56 0.11 2.87; Ta 0.00 2.43 -2.22; Ta 3.41 0.49 0.45; Ta 2.61 -1.88 -1.50; Ni -3.34 -0.92 -0.96"}}}], "run_times": ["r²SCAN relaxations and elastic bands in our DFT code, for a hop into a vacancy, 7 runs (99 atoms): 25 to 74 s each on one H100.", "searches for lower electronic states, and single points in r²SCAN, PBEsol and RPBE, in our DFT code, 6 runs (99 to 100 atoms): 58 to 183 s each on one H200.", "a search for paths on the learned potential PET-MAD-S 1.6, 4 runs (99 atoms): 46 to 63 s each on 4 vCPUs (AMD EPYC).", "searches for lower electronic states, and single points in r²SCAN, PBEsol and RPBE, in our DFT code, 9 runs (99 to 100 atoms): 60 to 176 s each on one H100.", "r²SCAN relaxations in our DFT code, of a guest on the host's site, 4 runs (100 atoms): 324 to 623 s each on 8 vCPUs (AMD EPYC 9755, Intel Xeon 6975P-C).", "r²SCAN relaxations and elastic bands in our DFT code, for a hop into a vacancy (99 atoms): 27 s on one H200.", "r²SCAN relaxation of an element's crystal in our DFT code, 3 runs (1 to 2 atoms): 7 to 22 s each on 8 vCPUs (AMD EPYC).", "PBEsol relaxation of an element's crystal in our DFT code, 3 runs (1 to 2 atoms): 7 to 14 s each on 8 vCPUs (AMD EPYC).", "RPBE relaxation of an element's crystal in our DFT code, 3 runs (1 to 2 atoms): 8 to 13 s each on 8 vCPUs (AMD EPYC)."]}